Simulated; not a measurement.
{"formula": "Y4RhAl12", "space_group": "Im-3m", "property": "relaxed structure and formation energy", "method": {"name": "r²SCAN", "program": "dft", "known_error": "On alloys and other crystals with few anions or none in our tests, it missed measured formation enthalpies by 0.05 eV per atom and volumes by 1.5% on average. Its competing phases and elements may have used any of our builds. Put on one zero, their energies agreed within 0.13 meV per atom in nine of ten, but about one magnetic run in fifty ended in another state."}, "notes": ["A learned potential took the relaxation's first steps, and DFT finished it. No distortion of lower symmetry was looked for, except any that an order of spins or orbitals brings, so the crystal may be unstable against one.", "The hull is built from a list of measured and predicted phases of these elements, in the same method. Most of those were relaxed by a learned potential and then loosely by DFT, which in a few left the potential's cell as it was.", "In our tests the cohesive energies of 22 transition metals missed by 0.4 eV per atom on average, and a compound carries its elements' errors in proportion.", "The states at the Fermi level are averaged over about 0.1 eV.", "A label such as Al1 counts that element's sites, in the structure's order.", "The formation energy is relative to hcp Y (ferromagnetic in r²SCAN, unlike the real metal; the moments lower that metal by about 40 meV per Y atom), fcc Rh and fcc Al.", "Our list of phases has no other structure of this formula, so none was compared."], "structure": {"cell": {"a": 8.605}, "sites": [["Y", "8c", 0.25, 0.25, 0.25], ["Rh", "2a", 0, 0, 0], ["Al", "12d", 0.25, 0, 0.5], ["Al", "12e", 0.2862, 0, 0]], "relaxed_in": "r²SCAN", "before_relaxation": {"source": "a calculated one from the Alexandria database", "space_group": "Im-3m", "cell": {"a": 8.644}, "sites": [["Y", "8c", 0.25, 0.25, 0.25], ["Rh", "2a", 0, 0, 0], ["Al", "12d", 0.25, 0, 0.5], ["Al", "12e", 0.2871, 0, 0]]}}, "values": {"formation_energy_eV_per_atom": -0.584, "energy_above_hull_meV_per_atom": 21, "cohesive_energy_eV_per_atom": 4.41, "band_gap_eV": 0.0, "states_at_fermi_level_per_eV_per_atom": 0.27, "unenhanced_sommerfeld_coefficient_mJ_per_K2_per_mol_of_atoms": 0.64, "density_g_per_cm3": 4.08, "volume_Å3_per_atom": 18.74, "magnetic_order": "none", "dimensions_of_bonding": 3, "is_polar": false, "nearest_neighbours_Å": {"Rh–Al": 2.46, "Al–Al": 2.83, "Y–Al": 3.04}, "neighbours": {"Y": "12 Al (6 at 3.04 and 6 at 3.06 Å) [cuboctahedron]", "Rh": "6 Al at 2.46 Å [octahedron]", "Al1": "8 Al (4 at 2.83 and 4 at 3.04 Å) and 4 Y at 3.04 Å [cuboctahedron]", "Al2": "1 Rh at 2.46 Å, 4 Al at 2.83 Å and 4 Y at 3.06 Å"}, "shortest_distances_of_other_pairs_Å": {"Y–Rh": 3.73}, "lowest_mixture_of_other_formulas": [{"formula": "YAl3", "space_group": "P6_3/mmc", "share_of_atoms": 0.549, "formation_energy_eV_per_atom": -0.468, "structure_is_from": "the Materials Project"}, {"formula": "Y2Rh3Al9", "space_group": "Cmcm", "share_of_atoms": 0.275, "formation_energy_eV_per_atom": -0.894, "structure_is_from": "the Materials Project"}, {"formula": "YAl2", "space_group": "Fd-3m", "share_of_atoms": 0.176, "formation_energy_eV_per_atom": -0.581, "structure_is_from": "the Materials Project"}], "energy_above_that_mixture_meV_per_atom": 21}, "notes_on_the_results": {"notes": ["The relaxed crystal is itself among the listed phases, one from Alexandria.", "No moments survive from a start with parallel spins."]}, "run_times": {"relaxation_and_ground_state": ["The learned potential PET-MAD, first guess at the structure, which DFT may not use (17 atoms): 9 s on 4 vCPUs (AMD EPYC).", "r²SCAN single point, 4 runs (17 atoms): from 7 s (5×5×5 k-mesh, light settings) to 12 s (5×5×5 k-mesh, spin-polarised, light settings) on 4 vCPUs (AMD EPYC), summing to 40 s.", "r²SCAN relaxation (17 atoms, 5×5×5 k-mesh, 4 steps): 8 s on 16 vCPUs (AMD EPYC).", "r²SCAN single point with band energies (17 atoms, 6×6×6 k-mesh, bands at 47 k-points): 6 s on 16 vCPUs (AMD EPYC).", "Together these used 7.0 vCPU-minutes."]}}